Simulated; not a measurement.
{"formula": "MgCd3S4", "space_group": "P-43m", "property": "surface energy and band edges", "of": {"face": "(2 1 0)", "terminations": ["half a plane of Cd, with half a plane of S at 0.67 Å, Mg (out of MgCd) at 1.30 Å and 2 S at 1.96 Å beneath it as cut", "Cd (out of MgCd), with half a plane of S at 0.70 Å, half a plane of Cd at 1.30 Å and 2 S at 1.93 Å beneath it as cut"]}, "method": {"name": "r²SCAN+rVV10 on a slab, with HSE06 for the band edges that are marked so", "program": "dft", "known_error": "In our tests on ten faces, ionisation energies were on average 0.4 eV off in HSE06 and 0.8 in r²SCAN, and up to 1.1 and 1.7 too low (MgO), and seven faces' affinities 0.3 and 0.4 eV off on average, and up to 0.9 and 1.2; the surface energy is untested."}, "notes": ["The cut isn't flat, but goes round some atoms.", "The cut breaks 9.3 Cd–S (2.53 Å) and 1.3 Mg–S (2.45 Å) bonds per nm², for the two new faces together.", "The slab's two sides differ, so its energy and stress are their means, and any pair of numbers is in the order of the terminations.", "The slab is bare and stoichiometric. A learned potential (PET-OMat) chose its cut and starting positions, from which r²SCAN+rVV10 relaxed it, with its middle held. A reconstruction may have been missed.", "The remaining notes are on the crystal's structure and ground state.", "The gap in r²SCAN+rVV10 is typically 20 to 30% too narrow, by our tests."], "caution": "Some of these results are doubtful; see the notes after them.", "values": {"mean_surface_energy_J_per_m2": 0.75, "ionisation_energy_eV": [6.05, 6.13], "electron_affinity_eV": [3.96, 4.04], "ionisation_energy_hse06_eV": [6.4, 6.47], "electron_affinity_hse06_eV": [3.7, 3.77], "mean_tensile_surface_stress_averaged_over_directions_N_per_m": 0.0, "outer_atoms_move_out_from_slab_middle_A": [{"Cd": -1.1}, {"Cd": -1.09}]}, "structure": {"cell": {"a": 5.798}, "sites": [["Mg", "1a", 0, 0, 0], ["Cd", "3c", 0, 0.5, 0.5], ["S", "4e", 0.2435, 0.2435, 0.2435]], "relaxed_in": "r²SCAN+rVV10", "starting_structure": "a calculated one from the Alexandria database", "slab": {"atoms": 48, "thickness_A": 15.6, "surface_cell": {"a": 5.8, "b": 12.97, "gamma": 90.0}}}, "ground_state": {"method": "r²SCAN+rVV10", "program": "dft", "energy_above_hull_meV_per_atom": 17, "magnetic_order": "none"}, "notes_on_the_results": {"notes": ["Relaxing moves Cd atoms by up to 1.2 Å, so the values are of a face that has rearranged, and may no longer end as it was cut."]}, "run_times": {"this_property": ["The learned potential PET-OMat, first guess at the structure, which DFT may not use (8 atoms): 14 s on 4 vCPUs (AMD EPYC).", "The learned potential PET-OMat, screening and relaxations of candidate slabs, 3 runs (at most 128 atoms): from 37 s (1 face) to 2.3 min (9 faces) on 16 vCPUs, summing to 4.2 min.", "r²SCAN+rVV10 single point, 8 runs (cell with vacuum): from 15 s (32 atoms, 16 k-points) to 47 s (48 atoms, 8 k-points) on 16 vCPUs (AMD EPYC), summing to 3.8 min.", "r²SCAN+rVV10 single point, 6 runs: from 10 s (8 atoms, 72 k-points) to 33 s (24 atoms, 16 k-points, cell with vacuum) on 4 vCPUs (AMD EPYC), summing to 1.9 min.", "r²SCAN+rVV10 relaxation in a fixed cell, 6 runs (cell with vacuum): from 13 s (32 atoms, 9 k-points, 2 steps) to 57 s (48 atoms, 6 k-points, 5 steps) on 16 vCPUs (AMD EPYC), summing to 3.0 min.", "r²SCAN+rVV10 single point with band energies, 3 runs (cell with vacuum): from 27 s (32 atoms, 16 k-points, bands at 20 k-points) to 1.9 min (48 atoms, 8 k-points, bands at 22 k-points) on 16 vCPUs (AMD EPYC), summing to 3.6 min.", "r²SCAN+rVV10 single point with band energies, 2 runs (8 atoms, bands at 1 k-point): 6 s (54 k-points) and 6 s (32 k-points) on 4 vCPUs (AMD EPYC).", "HSE06 single point (8 atoms, 54 k-points): 10 s on 16 vCPUs (AMD EPYC).", "HSE06 single point, 3 runs (cell with vacuum): from 3.9 min (24 atoms, 9 k-points) to 6.2 min (24 atoms, 6 k-points) on 16 vCPUs (AMD EPYC), summing to 15 min.", "Together these used 8.0 vCPU-hours.", "These runs were for 3 cuts of its faces together."]}}